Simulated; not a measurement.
{"property": "hyperfine couplings of a paramagnetic defect, as ESR and ENDOR would see them", "host": "4H-SiC", "formula": "SiC", "defect": "Zn on a site of Si", "symbol": "Zn_Si", "charge": 0, "spin_S": "1", "lies_on": "the hexagonal site of Si", "method": "Every coupling is calculated by DFT, and not measured, in the plane-wave PAW program VASP 6.6.1 (a patched build), with the tensors as in Szász, Hornos, Marsman and Gali (Phys. Rev. B 88, 075202). Each is under its method's name: the screened hybrid HSE06; DD-PBE0, an unscreened hybrid with a share of 1/ε∞ = 0.151 of exact exchange (with ε∞ from r²SCAN in our DFT code); the meta-GGA r²SCAN; or the GGA PBEsol. With less exact exchange a trapped carrier tends to spread further. The cell has 160 sites, on r²SCAN's lattice from our DFT code, with the Γ point alone, a cutoff of 400 eV and the PAW files C, Si_GW and Zn_GW. The starting structure and the spin came from an earlier search over sites, shapes and spins, in r²SCAN and HSE06 in our DFT code. Further HSE06 relaxations in that program led to a lower state, which is the one used here. HSE06 relaxed it at that spin, aiming at forces under 0.05 eV/Å. Each method was then made self-consistent at that one structure and spin, from HSE06's orbitals. To show the one k-point's error, which is probably smaller in the hybrids, PBEsol was also run on a 2×2×2 Monkhorst–Pack mesh. The contact term includes VASP's perturbative term for the core's polarisation at C, which VASP finds with a GGA's potential in every method. It leaves out the frozen core's polarisation at Si and Zn. The calculation is scalar-relativistic, with no spin–orbit coupling, and so has no g shift and no orbital term. It has no vibrations either. Nuclear spins, moments and abundances are from EasySpin's table, after Stone (IAEA INDC(NDS)-0658 and 0650). For Zn the quadrupole moment is from Stone's later table (INDC(NDS)-0833).", "lab_check": "For nuclei other than transition-metal guests' own, the method passed its check against 73 measured couplings of 45 centres: HSE06's median error in a coupling's size was 7%, with 65 within 30%. DD-PBE0's was 7%, r²SCAN's 10% and PBEsol's 19%. HSE06's median error in 16 measured quadrupole couplings' sizes was 8%, and 58 of 71 centres had the point group of their source's model. Signs weren't checked, and many of the measured values were read from abstracts or from others' tables. Another 8 measured centres have no finished calculation.", "known_error": "In tests in HSE06 on a few centres, the largest coupling of the atom with the most spin changed by up to 7% in a cell twice as large (5 centres, in SiC, AlN, Si₃N₄ and HfO₂), by up to 3% with a higher cutoff and finer grids (9 centres), and by under 1% when relaxed further (10). In the first two of those tests, weaker couplings changed by up to 11% and 6%. All of those were at the Γ point. For five more centres in smaller cells of InGaZnO₄, In₂O₃ and ZnO, three of them at a mean-value point, the higher cutoff and finer grids changed none by over 4%. In narrower gaps the spin reaches further, and the errors are larger: for Se⁺ in Si, in PBEsol, 512 sites on a mesh changed the nearest Si's coupling by about 20%, and a weaker one by over a factor of two. Each PAW file was tested on a few small radicals or free ions, against all-electron X2C in PySCF in the same functional, with the coupling's operator by our own code. Each isotope below has VASP's error in a for the worst test with s-like spin, and for the worst with pure p or d spin, whose a comes from polarisation alone, where there was such a test. Those errors are percentages of the all-electron HSE06 value, and a positive one lies on the side away from zero. With p or d spin, much of r²SCAN's and PBEsol's difference from HSE06 in a is this error in the core's treatment, so b and the atoms' spins compare the functionals more fairly. The field gradients weren't tested in that way. Quadrupole couplings of B, Zn, Ga, Ge and In may be somewhat off. Searching 47 defects again, with three times the random moves, found a state that was over 0.1 eV lower at 5 of their 154 stable charges (3%), all in oxides.", "definitions": "Couplings are for H = S·A·I, with the state's whole spin S, and include the sign of the isotope's magnetic moment. The isotropic part a is the contact term. The axial part b is half of the dipolar principal value of largest size, so an axial tensor has a + 2b along its axis and a − b across it. At g = 2, 28.0 MHz splits a line by 1 mT. Vzz is the electric field gradient's principal value of largest size, and η is |Vxx − Vyy|/|Vzz|. In the methods other than HSE06, b and Vzz are from the principal values whose axes lie nearest to HSE06's. An atom's spin is the net spin, in electrons, of all the space that is nearer to it than to any other atom, so a vacancy's is shared among its neighbours. The parts by angular momentum are those within its PAW sphere, which misses much of a diffuse orbital and can take in some of a neighbour's. Places are in Å from the defect's middle. They and the axes are in the Cartesian frame of the primitive cell below. A small v is a vacancy.", "notes": ["Another state, with Sz = 0, was relaxed too, and in HSE06 lies 0.13 eV above this one. That one has opposed spins, and so is a mixture of spin states, whose own energies usually lie further apart."], "structure_in_HSE06": {"in_words": "One Zn lies on a 4-fold site of Si, with 4 C at 1.97 to 2.10 Å.", "atoms_as_element_x_y_z_spin": ["Zn 0.00 0.00 0.00 0.15", "C 0.01 0.00 1.97 0.03", "C 0.00 -1.92 -0.79 0.40", "C -1.66 0.96 -0.79 0.40", "C 1.68 0.97 -0.79 0.40"]}, "spin_on_all_atoms_by_element": {"HSE06": {"C": 1.77, "Si": 0.07, "Zn": 0.15}, "DD-PBE0": {"C": 1.75, "Si": 0.1, "Zn": 0.15}, "r²SCAN": {"C": 1.78, "Si": 0.07, "Zn": 0.15}, "PBEsol": {"C": 1.7, "Si": 0.15, "Zn": 0.14}, "PBEsol on the mesh": {"C": 1.68, "Si": 0.17, "Zn": 0.16}}, "isotopes": {"⁶⁷Zn": {"I": "5/2", "γ/2π_MHz/T": 2.669, "Q_barn": 0.122, "natural_abundance_percent": 4.1, "tests_on_radicals": {"with s-like spin": {"all_electron_a_in_HSE06_MHz": 577, "VASP's_error_percent": {"HSE06": -2, "r²SCAN": -1, "PBEsol": 0}}, "VASP's_error_in_b_in_HSE06_percent": 3}}, "¹³C": {"I": "1/2", "γ/2π_MHz/T": 10.708, "natural_abundance_percent": 1.07, "tests_on_radicals": {"with s-like spin": {"all_electron_a_in_HSE06_MHz": 288, "VASP's_error_percent": {"HSE06": 1, "r²SCAN": 9, "PBEsol": 5}}, "with pure p spin": {"all_electron_a_in_HSE06_MHz": 83.2, "VASP's_error_percent": {"HSE06": 5, "r²SCAN": 40, "PBEsol": 19}}, "VASP's_error_in_b_in_HSE06_percent": 3}}, "²⁹Si": {"I": "1/2", "γ/2π_MHz/T": -8.465, "natural_abundance_percent": 4.6832, "tests_on_radicals": {"with s-like spin": {"all_electron_a_in_HSE06_MHz": -416, "VASP's_error_percent": {"HSE06": 1, "r²SCAN": -5, "PBEsol": 2}}, "with pure p spin": {"all_electron_a_in_HSE06_MHz": -145, "VASP's_error_percent": {"HSE06": 3, "r²SCAN": -15, "PBEsol": 8}}, "VASP's_error_in_b_in_HSE06_percent": -1}}}, "about_the_shells": "No symmetry was imposed on the runs. The approximate point group has those of the crystal's operations that keep the nearby atoms within 0.07 Å (0.2 Å in a flexible network, if its bonds match), and the main spins and their couplings within 15%, in HSE06 or on a mesh if one was run. Spins and tensors are averaged over it, since the supercell and its k-point often have less symmetry than the defect. Where they split like nuclei by more than that, the group found is too low. A shell is the nuclei of one element that lie about as far from the defect's middle and whose principal values match within about 5% of the largest, by symmetry or by chance. Its values are their mean, and its place, neighbours and axis are those of one of them. Only the defect's own atoms, those with the most spin and the most strongly coupled are given, and none that lies nearly as close to the defect's image in the next cell. The values are for one frozen structure, whose spin can be gathered on fewer atoms than ESR finds. A real centre that hops or tunnels between like distortions shows their average, and one on another of the host's sites may differ.", "approximate_point_group": "C3v", "shells": [{"nucleus": "⁶⁷Zn", "count": 1, "role": "the defect's own", "place_Å": "0.00 0.00 0.00", "from_the_nearest_atom_with_the_most_spin_Å": 2.08, "neighbours": "4 C at 1.97 to 2.10 Å", "spin_on_each_atom": {"HSE06": 0.151, "DD-PBE0": 0.151, "r²SCAN": 0.149, "PBEsol": 0.143, "PBEsol on the mesh": 0.157}, "spin_in_its_sphere_in_HSE06": {"s": -0.017, "p": 0.105, "d": 0.059}, "isotropic_a_MHz": {"HSE06": -44.2, "DD-PBE0": -35.0, "r²SCAN": -35.4, "PBEsol": -14.5, "PBEsol on the mesh": -15.3}, "axial_b_MHz": {"HSE06": -5.89, "DD-PBE0": -5.6, "r²SCAN": -5.43, "PBEsol": -4.68, "PBEsol on the mesh": -4.85}, "principal_values_in_HSE06_MHz": [-56.0, -38.4, -38.4], "axis_of_b_in_HSE06": "0.00 0.00 1.00", "quadrupole_coupling_eQVzz/h_MHz": {"HSE06": -34.3, "DD-PBE0": -32.7, "r²SCAN": -31.8, "PBEsol": -27.7, "PBEsol on the mesh": -28.6}, "η_in_HSE06": 0.0}, {"nucleus": "¹³C", "count": 3, "role": "the one with the most spin in HSE06", "place_Å": "0.00 -1.92 -0.79", "neighbours": "3 Si at 1.85 to 1.86 Å and 1 Zn at 2.08 Å", "spin_on_each_atom": {"HSE06": 0.395, "DD-PBE0": 0.365, "r²SCAN": 0.357, "PBEsol": 0.29, "PBEsol on the mesh": 0.306}, "spin_in_its_sphere_in_HSE06": {"s": 0.013, "p": 0.218}, "isotropic_a_MHz": {"HSE06": 20.5, "DD-PBE0": 17.0, "r²SCAN": 28.6, "PBEsol": 11.8, "PBEsol on the mesh": 13.3}, "core's_part_of_a_in_HSE06_MHz": -22.4, "axial_b_MHz": {"HSE06": 18.1, "DD-PBE0": 16.6, "r²SCAN": 16.4, "PBEsol": 12.4, "PBEsol on the mesh": 13.2}, "principal_values_in_HSE06_MHz": [56.7, 3.94, 1.02], "axis_of_b_in_HSE06": "0.00 0.98 0.21"}, {"nucleus": "²⁹Si", "count": 6, "place_Å": "-1.54 -2.67 -0.07", "from_the_nearest_atom_with_the_most_spin_Å": 1.86, "neighbours": "4 C at 1.86 to 1.89 Å", "spin_on_each_atom": {"HSE06": 0.008, "DD-PBE0": 0.01, "r²SCAN": 0.007, "PBEsol": 0.013, "PBEsol on the mesh": 0.014}, "spin_in_its_sphere_in_HSE06": {"s": -0.002, "p": -0.002, "d": 0.009}, "isotropic_a_MHz": {"HSE06": 10.4, "DD-PBE0": 9.03, "r²SCAN": 9.28, "PBEsol": 5.52, "PBEsol on the mesh": 4.23}, "axial_b_MHz": {"HSE06": -0.82, "DD-PBE0": -0.82, "r²SCAN": -0.77, "PBEsol": -0.74, "PBEsol on the mesh": -0.72}, "principal_values_in_HSE06_MHz": [11.5, 11.0, 8.8], "axis_of_b_in_HSE06": "0.79 0.56 -0.24"}, {"nucleus": "¹³C", "count": 6, "place_Å": "4.64 0.90 -0.71", "from_the_nearest_atom_with_the_most_spin_Å": 2.95, "neighbours": "4 Si at 1.88 to 1.90 Å", "spin_on_each_atom": {"HSE06": 0.055, "DD-PBE0": 0.057, "r²SCAN": 0.058, "PBEsol": 0.057, "PBEsol on the mesh": 0.052}, "spin_in_its_sphere_in_HSE06": {"s": 0.003, "p": 0.034}, "isotropic_a_MHz": {"HSE06": 5.1, "DD-PBE0": 4.51, "r²SCAN": 6.99, "PBEsol": 3.67, "PBEsol on the mesh": 5.45}, "core's_part_of_a_in_HSE06_MHz": -3.47, "axial_b_MHz": {"HSE06": 3.06, "DD-PBE0": 3.09, "r²SCAN": 3.17, "PBEsol": 2.88, "PBEsol on the mesh": 2.62}, "principal_values_in_HSE06_MHz": [11.2, 2.19, 1.88], "axis_of_b_in_HSE06": "0.97 0.20 -0.13"}, {"nucleus": "²⁹Si", "count": 3, "place_Å": "0.00 -1.78 -2.63", "from_the_nearest_atom_with_the_most_spin_Å": 1.85, "neighbours": "4 C at 1.85 to 1.88 Å", "spin_on_each_atom": {"HSE06": -0.001, "DD-PBE0": 0.001, "r²SCAN": -0.001, "PBEsol": 0.004, "PBEsol on the mesh": 0.004}, "spin_in_its_sphere_in_HSE06": {"s": -0.002, "p": -0.006, "d": 0.006}, "isotropic_a_MHz": {"HSE06": 10.8, "DD-PBE0": 9.48, "r²SCAN": 10.1, "PBEsol": 6.81, "PBEsol on the mesh": 6.98}, "axial_b_MHz": {"HSE06": 0.16, "DD-PBE0": 0.15, "r²SCAN": 0.21, "PBEsol": 0.13, "PBEsol on the mesh": 0.14}, "principal_values_in_HSE06_MHz": [11.1, 10.6, 10.6], "axis_of_b_in_HSE06": "0.00 -0.63 0.77"}, {"nucleus": "¹³C", "count": 3, "place_Å": "-3.08 1.79 -3.25", "from_the_nearest_atom_with_the_most_spin_Å": 2.95, "neighbours": "4 Si at 1.88 to 1.89 Å", "spin_on_each_atom": {"HSE06": 0.027, "DD-PBE0": 0.029, "r²SCAN": 0.03, "PBEsol": 0.03, "PBEsol on the mesh": 0.032}, "spin_in_its_sphere_in_HSE06": {"s": 0.001, "p": 0.017}, "isotropic_a_MHz": {"HSE06": 2.57, "DD-PBE0": 2.27, "r²SCAN": 3.4, "PBEsol": 1.77, "PBEsol on the mesh": 2.36}, "core's_part_of_a_in_HSE06_MHz": -1.69, "axial_b_MHz": {"HSE06": 1.59, "DD-PBE0": 1.63, "r²SCAN": 1.69, "PBEsol": 1.57, "PBEsol on the mesh": 1.71}, "principal_values_in_HSE06_MHz": [5.76, 1.03, 0.94], "axis_of_b_in_HSE06": "0.75 -0.43 0.50"}, {"nucleus": "¹³C", "count": 1, "place_Å": "0.01 0.00 1.97", "from_the_nearest_atom_with_the_most_spin_Å": 3.36, "neighbours": "3 Si at 1.83 to 1.84 Å and 1 Zn at 1.97 Å", "spin_on_each_atom": {"HSE06": 0.031, "DD-PBE0": 0.036, "r²SCAN": 0.037, "PBEsol": 0.045, "PBEsol on the mesh": 0.051}, "spin_in_its_sphere_in_HSE06": {"p": 0.019}, "isotropic_a_MHz": {"HSE06": -3.32, "DD-PBE0": -2.68, "r²SCAN": -0.64, "PBEsol": -1.2, "PBEsol on the mesh": -0.99}, "core's_part_of_a_in_HSE06_MHz": -2.06, "axial_b_MHz": {"HSE06": -1.03, "DD-PBE0": -1.09, "r²SCAN": -1.18, "PBEsol": -1.16, "PBEsol on the mesh": -0.85}, "principal_values_in_HSE06_MHz": [-5.38, -2.29, -2.29], "axis_of_b_in_HSE06": "0.00 0.00 1.00"}, {"nucleus": "²⁹Si", "count": 3, "place_Å": "4.62 2.67 -0.07", "from_the_nearest_atom_with_the_most_spin_Å": 3.47, "neighbours": "4 C at 1.88 to 1.89 Å", "spin_on_each_atom": {"HSE06": -0.001, "DD-PBE0": -0.001, "r²SCAN": -0.001, "PBEsol": 0.0, "PBEsol on the mesh": 0.0}, "spin_in_its_sphere_in_HSE06": {"p": -0.002, "d": 0.001}, "isotropic_a_MHz": {"HSE06": 2.26, "DD-PBE0": 2.22, "r²SCAN": 2.85, "PBEsol": 2.19, "PBEsol on the mesh": 2.13}, "axial_b_MHz": {"HSE06": -0.13, "DD-PBE0": -0.12, "r²SCAN": -0.14, "PBEsol": -0.1, "PBEsol on the mesh": -0.12}, "principal_values_in_HSE06_MHz": [2.43, 2.35, 2.0], "axis_of_b_in_HSE06": "0.86 0.50 0.11"}], "zero_field_splitting": {"about": "It's for H = D(Sz² − S(S+1)/3) + E(Sx² − Sy²), and has only the electrons' magnetic dipole interaction, in one spin-polarised determinant. That leaves out spin–orbit coupling, which matters beside heavier atoms, or where two spins share one atom or a diatomic. It isn't corrected for spin contamination, which can change it by tens of per cent. A D or an E under about 150 MHz can be wholly the supercell's, and where E is near D/3, D's sign means little. Unless symmetry makes it zero, a small E beside a large D is rough, and is given only as a bound. It missed its check against 8 measured centres in diamond, SiC and h-BN: HSE06's median error in D's size was 42%, with 6 too large, and PBEsol's was 23%.", "D_MHz": {"HSE06": 1998, "DD-PBE0": 1909, "r²SCAN": 1957, "PBEsol": 1635}, "size_of_E_MHz": {"HSE06": 0, "DD-PBE0": 0, "r²SCAN": 0, "PBEsol": 0}, "axis_in_HSE06": "0.00 0.00 1.00"}, "agreement_between_methods": {"about": "Each is against HSE06. The overlap is 1 − Σ|s − s′|/Σ(|s| + |s′|) over all atoms, and is 1 where their spins are the same. The counts and the mean are over the shells above that have a principal value of 5 MHz or more in HSE06, and the mean is of the changes' sizes, in the principal value whose axis lies nearest to that of HSE06's largest.", "DD-PBE0": {"overlap_of_the_atoms'_spins": 0.96, "shells_with_the_same_sign_of_a": "7 of 7", "same_strongest_shell": true, "mean_change_in_the_largest_principal_value_percent": 10}, "r²SCAN": {"overlap_of_the_atoms'_spins": 0.94, "shells_with_the_same_sign_of_a": "7 of 7", "same_strongest_shell": true, "mean_change_in_the_largest_principal_value_percent": 17}, "PBEsol": {"overlap_of_the_atoms'_spins": 0.84, "shells_with_the_same_sign_of_a": "7 of 7", "same_strongest_shell": true, "mean_change_in_the_largest_principal_value_percent": 34}}, "host_crystal": {"space_group": "P6_3mc", "primitive_cell_Å": ["3.0779 0.0000 0.0000", "-1.5390 2.6655 0.0000", "0.0000 0.0000 10.0772"], "supercell_matrix": [[0, 4, 0], [2, -1, -1], [-5, -2, 0]], "nearest_image_Å": 12.3}, "run_times": ["a rough start in PBEsol or PBEsol+U, an HSE06 relaxation, and the couplings in HSE06 and then in the three other methods, and in PBEsol on a mesh, in VASP (160 atoms): 2,748 s on 16 vCPUs (Intel Xeon).", "a rough start in PBEsol or PBEsol+U and an HSE06 relaxation of the other state, in VASP (160 atoms): 2,929 s on 16 vCPUs (AMD EPYC)."]}